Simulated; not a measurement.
{"formula": "Na3Nd2DySe6", "space_group": "C2/m", "property": "relaxed structure and formation energy", "method": {"name": "r²SCAN+rVV10", "program": "our DFT code"}, "notes": ["A learned potential took the relaxation's first steps, and DFT finished it. No distortion of lower symmetry was looked for, except any that an order of spins or orbitals brings, so the crystal may be unstable against one.", "The hull is built from a list of measured and predicted phases of these elements, in the same method. Most of those were relaxed by a learned potential and then loosely by DFT, which in a few left the potential's cell as it was.", "A label such as Na1 counts that element's sites, in the structure's order.", "The formation energy is relative to bcc Na, double hcp Nd, hcp Dy (taken without spin, though weak 5d moments would lower that metal by about 20 meV per atom in r²SCAN with 4f frozen) and trigonal Se.", "Our list of phases has no other structure of this formula, so none was compared.", "Nd and Dy are calculated as trivalent, with their 4f electrons held in the core, so those moments and levels are left out. Their PAW files are pslibrary's, regenerated with an added f projector that was set by agreement with VASP.", "Holding 4f in the core leaves false steps in formation energy from one lanthanide to the next. The energy above the hull mostly cancels these steps. A frozen 4f shell overstates the lanthanides' contraction. In our r²SCAN tests against measured cells, insulators' volumes were typically 2% too large with Pr or Nd and 1 to 2% too small with Dy to Tm, against 0.5% too large with Y, La or Lu.", "The gap in r²SCAN+rVV10 is usually too narrow, but the 4f levels that are left out, above all Pr's and Tb's, can really lie inside a wide gap, and make the real one narrower still."], "values": {"formation_energy_eV_per_atom": -1.968, "energy_above_hull_meV_per_atom": 3, "band_gap_eV": 2.1, "gap_is_direct": false, "least_direct_gap_eV": 2.47, "density_g_per_cm3": 5.24, "volume_Å3_per_atom": 26.25, "magnetic_order_without_4f_moments": "none", "dimensions_of_bonding": 3, "is_polar": false, "nearest_neighbours_Å": {"Dy–Se": 2.87, "Nd–Se": 2.95, "Na–Se": 3.0}, "neighbours": {"Na1": "6 Se (4 at 3.00 and 2 at 3.07 Å) [NaSe₆ octahedron, angles 86 to 94°]", "Na2": "6 Se (2 at 3.00, 2 at 3.01 and 2 at 3.06 Å) [NaSe₆ octahedron, angles 86 to 93°]", "Nd": "6 Se at 2.95 Å [NdSe₆ octahedron, angles 86 to 92°]", "Dy": "6 Se (2 at 2.87 and 4 at 2.88 Å) [DySe₆ octahedron]", "Se1": "1 Dy at 2.87 Å, 2 Nd at 2.95 Å and 3 Na (2 at 3.01 and 1 at 3.07 Å)", "Se2": "1 Dy at 2.88 Å, 2 Nd at 2.95 Å and 3 Na (2 at 3.00 and 1 at 3.06 Å)"}, "lowest_mixture_of_other_formulas": [{"formula": "NaNdSe2", "space_group": "R-3m", "share_of_atoms": 0.667, "formation_energy_eV_per_atom": -1.959, "structure_is_from": "the Materials Project"}, {"formula": "NaDySe2", "space_group": "R-3m", "share_of_atoms": 0.333, "formation_energy_eV_per_atom": -1.995, "structure_is_from": "the Materials Project"}], "energy_above_that_mixture_meV_per_atom": 3}, "structure": {"cell": {"a": 7.274, "b": 12.599, "c": 7.291, "beta": 109.45}, "sites": [["Na", "2a", 0, 0, 0], ["Na", "4g", 0, 0.3321, 0], ["Nd", "4h", 0, 0.1664, 0.5], ["Dy", "2d", 0, 0.5, 0.5], ["Se", "4i", 0.2544, 0, 0.7373], ["Se", "8j", 0.2418, 0.3374, 0.738]], "relaxed_in": "r²SCAN+rVV10", "before_relaxation": {"source": "a calculated one from the Alexandria database", "space_group": "C2/m", "cell": {"a": 7.341, "b": 12.716, "c": 7.432, "beta": 109.25}, "sites": [["Na", "2a", 0, 0, 0], ["Na", "4g", 0, 0.3325, 0], ["Nd", "4h", 0, 0.1665, 0.5], ["Dy", "2d", 0, 0.5, 0.5], ["Se", "4i", 0.2526, 0, 0.7333], ["Se", "8j", 0.2407, 0.3372, 0.7341]]}}, "notes_on_the_results": {"notes": ["Through its 6 Se, each Na shares edges with 6 Na, 4 Nd and 2 Dy, and corners with 4 Nd and 2 Dy. Through its 6 Se, Nd shares edges with 6 Na, 3 Nd and 3 Dy, and corners with 6 Na. Through its 6 Se, Dy shares edges with 6 Na and 6 Nd, and corners with 6 Na.", "No moments survive from a start with parallel spins.", "The band gap is indirect, from Γ to the zone-boundary point k = (0, 1, 0). The least direct gap lies at the zone-boundary point k = (0.5, 0.5, −0.5). Here k is in the reciprocal axes of the conventional cell."], "on_the_method": {"known_error": "On compounds with a large volume per atom in our tests, it missed measured formation enthalpies by 0.06 eV per atom and volumes by 1.7% on average. Its competing phases and elements may have used any of our builds. Put on one zero, their energies agreed within 0.13 meV per atom in nine of ten, but about one magnetic run in fifty ended in another state."}}, "run_times": {"relaxation_and_ground_state": ["The learned potential PET-OMat, first guess at the structure, which DFT may not use (12 atoms): 6 s on 4 vCPUs (Intel Xeon).", "Our DFT code, r²SCAN+rVV10 single point (12 atoms, 40 k-points, spin-polarised): 33 s on 4 vCPUs (Intel Xeon).", "Our DFT code, r²SCAN+rVV10 single point (12 atoms, 5×5×5 k-mesh): 8 s on 16 vCPUs (Intel Xeon).", "Our DFT code, r²SCAN+rVV10 relaxation (12 atoms, 40 k-points, 5 steps): 7 s on 16 vCPUs (Intel Xeon).", "Our DFT code, r²SCAN+rVV10 single point with band energies, 2 runs (12 atoms, 36 k-points): 6 s (bands at 48 k-points) and 10 s (bands at 79 k-points) on 16 vCPUs (Intel Xeon).", "Our DFT code, r²SCAN+rVV10 single point with band energies (12 atoms, 36 k-points, bands at 15 k-points): 23 s on 4 vCPUs (Intel Xeon).", "Together these used 12 vCPU-minutes."]}}